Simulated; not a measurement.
{"formula": "Ba(OH)Cl", "space_group": "Pnma", "property": "spin–orbit splittings at the band edges", "method": {"name": "r²SCAN with spin–orbit coupling", "program": "dft", "known_error": "In our tests on 11 semiconductors with no atom heavier than tellurium, r²SCAN's split-off energies were typically 5% under the measured ones (in Carrier and Wei, arXiv:cond-mat/0403409), while its gaps are usually too narrow, and its spin splittings have had only one test against measurement (Sakano et al., arXiv:1205.3005)."}, "notes": ["The bands, and so the gap, were made self-consistent with spin–orbit coupling, with no atom moved.", "The crystal has an inversion, which with time reversal keeps every level twofold, so no band's spins are split.", "The remaining notes are on the crystal's structure and ground state.", "The gap in r²SCAN is typically 20 to 30% too narrow, by our tests."], "structure": {"cell": {"a": 7.398, "b": 4.709, "c": 8.342}, "sites": [["Ba", "4c", 0.1886, 0.25, 0.1102], ["O", "4c", 0.3369, 0.25, 0.4281], ["H", "4c", 0.2106, 0.25, 0.4577], ["Cl", "4c", 0.493, 0.25, 0.8303]], "relaxed_in": "r²SCAN", "starting_structure": "a calculated one from the Materials Project"}, "values": {"r²SCAN_gap_without_the_coupling_eV": 5.65, "r²SCAN_gap_with_the_coupling_eV": 5.63, "valence_top_at": "Γ", "conduction_bottom_at": "Γ", "valence_spin_splitting_meV": 0, "valence_spin_splitting_coefficient_α_eV_Å": 0, "conduction_spin_splitting_meV": 0, "conduction_spin_splitting_coefficient_α_eV_Å": 0}, "ground_state": {"method": "r²SCAN", "program": "dft", "energy_above_hull_meV_per_atom": 0, "magnetic_order": "none"}, "notes_on_the_results": {"notes": ["Without the coupling, neither edge is a threefold level that lies clear of the other bands, so no split-off energy is given."]}, "run_times": {"this_property": ["r²SCAN+SOC single point with band energies (16 atoms, 45 k-points, with a search for the band edges over many further k-points): 14 s on 16 vCPUs (AMD EPYC)."]}}